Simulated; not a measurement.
{"formula": "SrBiCuSe3", "space_group": "P2_1/m", "property": "Seebeck coefficient against doping and temperature", "of": {"carriers": "electrons"}, "method": {"name": "Boltzmann equation at a constant relaxation time, on r²SCAN's bands with spin–orbit coupling and without rVV10", "program": "The DFT code and BoltzTraP2 26.3.1", "known_error": "In our tests on 18 doped crystals with gaps under 1 eV in r²SCAN, it missed 76 measured coefficients by 24 μV/K in the median, and nine in ten by under 100. Our checks add no k-points between the lines that a note describes, so a value can occasionally be off by several times what they show, above all where many bands cross near an edge, as in a supercell."}, "notes": ["The undoped values hang on the gap, and the coefficient above all on the assumption that electrons and holes have the same relaxation time. At 300 K they hold only for a perfect crystal, since a real one's defects can outnumber so few carriers.", "Each mass is that of one parabolic band with as many electrons and the same conductivity or Seebeck coefficient. Those are of the electrons alone, and count the undoped crystal's own among them.", "While one sign of carrier conducts, the coefficient depends on how the relaxation time changes with energy, and not on its length. The second set of values has scattering in proportion to the density of states, which in doped crystals missed measurements by more, nearly always falling short, and sometimes had the wrong sign.", "The highest power factor is sought among the dopings of 10¹⁷ to 10²¹ per cm³ that give the coefficient the carriers' own sign, and leave the Fermi level within 0.5 eV of the gap.", "Doping only moves the Fermi level in the static crystal's bands, which is crude at 10²¹ per cm³. Phonon drag and polarons are left out, and whether the crystal can be so doped or so heated isn't calculated.", "The remaining notes are on the crystal's structure and ground state.", "The ground state's two gaps alone don't show whether spin–orbit coupling has inverted the bands.", "r²SCAN+rVV10 puts Cu's and Ag's filled d levels too high, so such a compound's gap is typically 0.6 to 1.1 eV too narrow, and can close.", "With spin–orbit coupling a gap in r²SCAN+rVV10 is usually too narrow, unless the bands are inverted, so it needn't be nearer the real one than the gap without."], "caution": "Some of these results are doubtful; see the notes after them.", "structure": {"cell": {"a": 8.704, "b": 4.108, "c": 8.971, "beta": 102.7}, "sites": [["Sr", "2e", 0.1774, 0.25, 0.2408], ["Bi", "2e", 0.6671, 0.25, 0.1624], ["Cu", "2e", 0.0724, 0.25, 0.5751], ["Se", "2e", 0.1025, 0.25, 0.8668], ["Se", "2e", 0.5707, 0.25, 0.8261], ["Se", "2e", 0.7842, 0.25, 0.4894]], "relaxed_in": "r²SCAN+rVV10", "starting_structure": "a calculated one from the Alexandria database"}, "values": {"net_doping_per_cm3": [1e+18, 1e+19, 1e+20, 1e+21], "seebeck_coefficient_microvolt_per_K": {"300 K": [-470, -277, -94, -16], "600 K": [-172, -263, -152, -34], "900 K": [-102, -130, -174, -53]}, "seebeck_coefficient_with_scattering_by_density_of_states_microvolt_per_K": {"300 K": [-448, -254, -73, 27], "600 K": [-285, -277, -118, 12], "900 K": [-178, -185, -142, -6]}, "seebeck_coefficient_by_axis_microvolt_per_K": {"best conducting": {"300 K": [-470, -278, -95, -17], "600 K": [-123, -246, -154, -34], "900 K": [-63, -97, -170, -51]}, "second": {"300 K": [-470, -274, -89, 1], "600 K": [-373, -316, -143, -27], "900 K": [-282, -271, -179, -56]}, "third": {"300 K": [-428, -243, -154, -62], "600 K": [-168, -337, -292, -76], "900 K": [-136, -185, -297, -93]}}, "conductivity_over_relaxation_time_1e18_per_ohm_m_s": {"300 K": [0.066, 0.65, 5.7, 21], "600 K": [0.43, 0.71, 4.8, 20], "900 K": [1.7, 1.8, 4.2, 19]}, "conductivity_over_relaxation_time_by_axis_1e18_per_ohm_m_s": {"best conducting": {"300 K": [0.15, 1.4, 13, 49], "600 K": [1.0, 1.6, 11, 47], "900 K": [4.1, 4.3, 9.6, 44]}, "second": {"300 K": [0.053, 0.51, 4.4, 10], "600 K": [0.25, 0.5, 3.5, 11], "900 K": [0.87, 1.0, 2.9, 11]}, "third": {"300 K": [0.00069, 0.0062, 0.042, 2.2], "600 K": [0.0063, 0.0098, 0.08, 2.0], "900 K": [0.044, 0.047, 0.13, 1.7]}}, "undoped_seebeck_coefficient_microvolt_per_K": {"300 K": -304, "600 K": -149, "900 K": -98}, "undoped_seebeck_coefficient_with_scattering_by_density_of_states_microvolt_per_K": {"300 K": -577, "600 K": -281, "900 K": -177}, "undoped_seebeck_coefficient_by_axis_microvolt_per_K": {"best conducting": {"300 K": -214, "600 K": -96, "900 K": -59}, "second": {"300 K": -668, "600 K": -380, "900 K": -283}, "third": {"300 K": -93, "600 K": -134, "900 K": -130}}, "undoped_conductivity_over_relaxation_time_1e18_per_ohm_m_s": {"300 K": 0.0075, "600 K": 0.42, "900 K": 1.7}, "undoped_conductivity_over_relaxation_time_by_axis_1e18_per_ohm_m_s": {"best conducting": {"300 K": 0.018, "600 K": 1.0, "900 K": 4.1}, "second": {"300 K": 0.0045, "600 K": 0.23, "900 K": 0.85}, "third": {"300 K": 9.5e-05, "600 K": 0.0062, "900 K": 0.044}}, "undoped_carriers_of_each_sign_per_cm3": {"300 K": 8.6e+16, "600 K": 5.7e+18, "900 K": 2.8e+19}, "fermi_level_above_the_conduction_band_bottom_eV": {"300 K": [-0.09, -0.02, 0.07, 0.33], "600 K": [-0.13, -0.09, 0.04, 0.31], "900 K": [-0.12, -0.1, 0.0, 0.3]}, "conductivity_mass_in_electron_masses": {"300 K": [0.43, 0.44, 0.5, 1.4], "600 K": [0.53, 0.53, 0.59, 1.4], "900 K": [0.68, 0.68, 0.73, 1.5]}, "seebeck_mass_in_electron_masses": {"300 K": [0.86, 0.85, 0.72, 0.52], "600 K": [0.73, 0.73, 0.68, 0.56], "900 K": [0.69, 0.69, 0.67, 0.6]}, "highest_power_factor_over_relaxation_time_1e10_W_per_m_K2_s": {"300 K": 6.5, "600 K": 11, "900 K": 14}, "doping_at_that_power_factor_per_cm3": {"300 K": 4e+19, "600 K": 8e+19, "900 K": 2e+20}, "seebeck_coefficient_at_that_power_factor_microvolt_per_K": {"300 K": -169, "600 K": -170, "900 K": -149}, "gap_of_these_bands_eV": 0.35}, "ground_state": {"method": "r²SCAN+rVV10", "program": "dft", "energy_above_hull_meV_per_atom": 25, "magnetic_order": "none"}, "notes_on_the_results": {"notes": ["The undoped crystal's own electrons and holes change the coefficient by 10 μV/K or more up to 10¹⁹ per cm³ at 600 K and up to 10²⁰ at 900 K, and the second set's often at heavier doping and lower temperature too. Those values hang on the gap, and on giving electrons and holes the same relaxation time. r²SCAN usually makes a gap too narrow. HSE06 gives these bands a gap of 0.93 eV.", "The bands have a gap of 0.35 eV, against a gap of 0.96 eV without spin–orbit coupling.", "Within 0.3 eV of their bottom, the conduction bands have minima at the zone-boundary point k = (0.5, 0, 0) (one valley). Here k is in the reciprocal axes of the conventional cell. Valleys with a barrier of under 15 meV between them count as one. Where two bands cross, the interpolation can make the crossing look like a valley.", "The sums count the calculated bands' states within 1.2 eV of the band edges, with BoltzTraP2's limit on the Fermi function's argument (fd._FD_XMAX) set to 60. For the second set, our script finds the mean squared velocity at each energy in bins of 0.005 meV, on up to eight randomly shifted k-meshes.", "BoltzTraP2 interpolated the bands from 1,235 k-points that symmetry leaves distinct, and misses further points near the edges by about 1 meV. The crystal's lattice planes lie up to 8.8 Å apart, so each k-point near a band edge was put on a line of 16 across the zone, at right angles to those planes. As a check, the sums were repeated with lines of half as many, and with a Fourier series that is smoother from one line to the next, each time with other random shifts. That changes the given tables of Seebeck coefficients and conductivities by 1% or less, with a coefficient's size taken as at least 86 μV/K and at most 500.", "The values without an axis are for grains of all orientations side by side. In so low a symmetry the axes are the conductivity's principal ones, which are found anew at each doping and temperature. It can conduct under 5% as well along the third as it does at best, so the coefficient there is of little use, and a few carriers of the other sign can set it."]}, "run_times": {"this_property": ["r²SCAN single point, 2 runs (12 atoms): 13 s (36 k-points) and 31 s (140 k-points) on 4 vCPUs (AMD EPYC).", "r²SCAN single point with band energies (12 atoms, 36 k-points, bands at 73 k-points): 12 s on 16 vCPUs (AMD EPYC).", "r²SCAN single point with band energies (12 atoms, 36 k-points, bands at 17 k-points): 19 s on 4 vCPUs (AMD EPYC).", "r²SCAN+SOC single point with band energies, 4 runs (12 atoms, 36 k-points): from 24 s (bands at 44 k-points) to 2.1 min (bands at 124 k-points) on 16 vCPUs, summing to 5.1 min.", "r²SCAN+SOC single point with band energies, 4 runs (12 atoms, 36 k-points, bands at 213 k-points): 84 s to 6.5 min each on 16 vCPUs (Intel Xeon), summing to 17 min.", "BoltzTraP2, band interpolation and Boltzmann transport, 3 runs (12 atoms, 8 bands): from 12 s (623 irreducible k-points) to 14 s (1,235 irreducible k-points) on 4 vCPUs (AMD EPYC), summing to 40 s.", "BoltzTraP2, band interpolation and search for valleys (12 atoms, 8 bands, 389 irreducible k-points): 3 s on 4 vCPUs (AMD EPYC).", "Together these used 6.0 vCPU-hours."]}}